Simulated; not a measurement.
{"formula": "CaIn5O8", "space_group": "F-43m", "property": "optical response and colour of a metal", "method": {"name": "r²SCAN", "program": "dft", "known_error": "In our tests on 21 metals, its reflectance near 633 nm missed the measured one by 4 percentage points in the median, but by 19 to 28 in copper, TiN and AuAl₂, and in an earlier test by 38 in VN."}, "notes": ["The spectrum is that of independent particles, without local fields or spin–orbit coupling. The free electrons' damping isn't calculated, but taken as 0.1 eV. The transitions between bands are smeared by 0.1 eV, and their lifetimes, which would smooth peaks and dips, are left out.", "A reflectance is a flat surface's at normal incidence, and the colour is that of its mirror reflection in daylight. They and ε are means over polarisations. The film is free-standing and has that mean ε, and the sunlight is AM1.5G. The sphere is far smaller than the wavelength, and a value for a range is a mean over photon energy. The dip is the lowest clear local minimum from 390 to 750 nm, and its place is only rough.", "The lowest plasmon is taken as the first energy at which ε₁ rises through zero with an ε₂ under 2, or under 5 if that zero is sharp. The strongest peak of energy loss can lie far higher."], "structure": {"cell": {"a": 9.276}, "sites": [["Ca", "4a", 0, 0, 0], ["In", "4c", 0.25, 0.25, 0.25], ["In", "16e", 0.6262, 0.6262, 0.6262], ["O", "16e", 0.386, 0.386, 0.386], ["O", "16e", 0.8608, 0.8608, 0.8608]], "relaxed_in": "r²SCAN", "starting_structure": "a calculated one from the Alexandria database"}, "values": {"unscreened_plasma_energy_of_free_electrons_eV": 2.66, "lowest_plasmon_eV": 1.05, "interband_onset_eV": 1.13, "width_of_clear_window_above_plasmon_eV": 0.08, "reflectance_percent": {"450 nm": 6, "550 nm": 3, "633 nm": 6, "650 nm": 8}, "permittivity_at_633_nm": {"ε1": 0.96, "ε2": 1.2}, "dip_in_reflectance": {"wavelength_nm": 560, "reflectance_percent": 3}, "interband_ε2": {"0.5 eV": 0.0, "0.75 eV": 0.0, "1 eV": 0.01, "1.25 eV": 3.4, "1.5 eV": 2.4, "2 eV": 0.97, "3 eV": 0.21, "5 eV": 1.2}, "colour_CIELAB": {"L*": 22, "a*": 13, "b*": -13, "C*": 18}, "sunlight_absorbed_by_an_opaque_piece_percent": 78, "daylight_through_a_10_nm_film_percent": 93, "absorption_of_a_small_sphere_in_water_um2_per_um3": {"400 to 700 nm": 5.3, "700 to 1350 nm": 16}, "mean_interband_ε2_from_800_to_2500_nm": 1.1}, "ground_state": {"method": "r²SCAN", "program": "dft", "energy_above_hull_meV_per_atom": 56, "magnetic_order": "none"}, "notes_on_the_results": {"notes": ["With the transitions between bands, the lowest plasmon lies at 1.05 eV, where the mean ε₁ rises through zero and ε₂, with the free electrons' part, is 0.74.", "Up to 8 eV, the mean ε₂ of the transitions between bands has local peaks of 3.4 at 1.3 eV, 2.6 at 5.4 eV and 4.7 at 7.5 eV. It first reaches 1 at 1.13 eV. It stays under 1 from the plasmon up to 1.13 eV, which is a clear window of 0.08 eV, less than the transitions are smeared by.", "Between 0.5 and 5 eV, a small sphere of it in water absorbs with its most prominent peak at 0.89 eV, where its cross-section for each volume is 95 μm² per μm³ and ε is −3.4 + 0.99i. The sphere's plasmon needs ε₁ near −3.5 and a small ε₂.", "The remaining notes are on the crystal's structure and ground state.", "The ground state's Fermi level lies about 2.3 eV above a gap of about 1.2 eV, with 1 electron between them for every 14 atoms, and about 0.7 eV below a gap of about 0.4 eV, with 1 hole between them for every 14 atoms."]}, "run_times": {"this_property": ["r²SCAN single point with independent-particle optics (14 atoms, 7×7×7 k-mesh, 67 empty bands): 9.2 min on 4 vCPUs (AMD EPYC)."]}}